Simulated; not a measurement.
{"material": "amorphous SiO₂/largely crystalline HfO₂ with an oxide layer of 75% Dy and 25% Ba", "family": "dipole layers between amorphous silica and largely crystalline hafnia", "design": {"dopant": "Dy", "codopant": "Ba", "share": 25}, "added_cations_1e14_per_cm2": {"Ba": 1.81, "Dy": 5.44}, "method": "Learned potentials made this structure. NEP89 quenched the two films, and PET-MAD relaxed them, and then, with every mass set to 25 u, melted the middle of the stack at 5000 K, held it at 3200 K for 4.5 ps, cooled it to 1400 K in 9 ps and then to 100 K, and relaxed it. r²SCAN in our DFT code at 500 eV (PAW, Γ point, dipole correction) then relaxed it for up to 12 steps, towards 0.12 eV/Å. Atoms tagged 0 stayed where the potentials put them, and those tagged 2 moved as one body. The undoped stacks' and crystalline oxides' values were calculated beforehand in our DFT code, with the same PAW files. A threshold shift is the vacuum step of a blank, which is the same stack with a layer of HfO₂, less this stack's. The learned potential is poor for open 4f shells, so it melted Y in place of Dy, and only the DFT relaxation tells the two apart. There Dy is trivalent, with its 4f electrons held in the core, so their levels are left out of the gap.", "check_against_measurements": "This method missed its check: for six elements, differences between mean shifts were 0.32 V off, where 0.25 was allowed and predicting no change gives 0.44. That supports a large change's direction, and not its size. The other quantities are unchecked. No measured shift was compared for Ba. Measured with Dy alone, in other stacks: about −0.25 V from a 1 nm cap, of which an unknown share reached the interface (Van Elshocht et al., Journal of Vacuum Science and Technology B 27, 209, 2009).", "limits": "There is no silicon channel, gate metal or fixed charge, and the layer was put at the interface by hand. The potentials have no explicit long-range electrostatics. PET-MAD's energies favour large dipoles more than r²SCAN's do, so it probably exaggerates differences between layers. The slab's free faces can set its gap. The melt's height is fixed by an assumed volume for each oxide, which the added thickness mostly repeats.", "note": "This is one small glass. Its step scatters from glass to glass by 0.6 to 1.2 V, depending on the layer, so only the mean of many is a prediction. A state's shares are as our DFT code divides it among the atoms, and another division would give other shares.", "caution": "Some of these results are doubtful; see the notes after them.", "zero_of_the_shifts": "The blank only adds HfO₂ to HfO₂, which should shift nothing, yet its vacuum step lies 0.26 ± 0.05 V from that of the stack with no layer, for an unknown cause. So the zero of these shifts is unsure by about that much, and those from the blank were mostly more negative than the measured ones.", "threshold_shift_of_all_cells_V": {"mean": -0.667, "standard_error": 0.075, "cells": 128, "mean_from_the_stack_with_no_layer": -0.402}, "r2SCAN": {"vacuum_step_hafnia_less_silica_eV": 0.778, "slab_gap_eV": 3.35, "highest_filled_state_shares": {"O": 0.96, "Si": 0.0, "Hf": 0.04, "Dy": 0.0, "Ba": 0.0}, "lowest_empty_state_shares": {"O": 0.69, "Si": 0.23, "Hf": 0.0, "Dy": 0.02, "Ba": 0.06}, "threshold_shift_V": -2.193, "largest_force_left_eV_per_angstrom": 0.088, "dopants": {"Ba": {"effective_coordination_number": 4.56, "oxygen_bond_angstrom": 2.732, "share_of_its_oxygens_on_Si": 0.9, "share_of_its_oxygens_on_Hf": 0.0}, "Dy": {"effective_coordination_number": 5.78, "oxygen_bond_angstrom": 2.288, "share_of_its_oxygens_on_Si": 0.34, "share_of_its_oxygens_on_Hf": 0.72}}, "Si_O_Si_bridges": 43, "oxygens_on_one_Si": 10, "O_O_bonds": 0}, "structure_from_the_learned_potentials": {"cell_angstrom": [10.5, 10.5, 29.0], "elements": "O O O O O Si Si O Si Si Si O Si Si O O O Si O Si Si O O Si Si Si O O O O O Si O O O O O O O O Si O O O Si O O O O O O O O Si O O O Si Si O Si Si Si O Si O Si O O O O O Hf O O O Hf O Hf O O O O O O O Hf O O O Hf Hf O O O O Hf O O O O O O Hf Hf O Hf O Hf O O Hf O O Hf Hf O O Hf O Hf O Hf O Hf O Hf O O Hf O Hf O O Hf O O O O O O O Hf Hf Dy O O O Dy O O O O O Dy O Dy Ba Ba O Dy O Dy", "tags": "1010110000001111001011010011000100110011101000010101110010110100101101102112222212121122122122212121111111122221112221122112111222121212212112111111111111111111111", "positions_angstrom": [[9.09, 8.155, 10.592], [6.463, 9.793, 5.207], [6.559, 7.892, 12.013], [7.145, 3.904, 5.588], [7.944, 10.041, 12.035], [9.341, 0.894, 8.965], [5.062, 9.721, 6.045], [4.737, 3.018, 6.131], [2.286, 0.317, 6.124], [1.471, 7.931, 7.393], [6.609, 5.971, 8.48], [3.157, 4.156, 7.861], [1.836, 4.907, 12.069], [7.75, 5.003, 11.012], [1.064, 8.127, 9.059], [9.66, 4.482, 13.941], [5.326, 6.929, 8.105], [5.747, 4.28, 6.322], [1.295, 3.443, 12.412], [3.699, 2.698, 7.32], [0.092, 8.816, 10.262], [5.388, 9.394, 20.233], [3.79, 0.089, 5.488], [9.746, 5.882, 13.11], [8.681, 3.822, 6.156], [6.807, 9.943, 8.474], [10.16, 10.292, 9.778], [1.686, 8.442, 14.148], [4.597, 8.189, 5.935], [6.177, 4.528, 7.873], [0.676, 4.201, 8.5], [3.717, 1.709, 9.926], [8.748, 3.639, 7.775], [8.982, 10.395, 5.268], [9.452, 7.231, 13.945], [6.736, 5.966, 10.075], [1.889, 9.407, 6.836], [8.011, 6.479, 7.759], [9.708, 2.277, 9.745], [7.704, 0.74, 8.943], [2.128, 4.002, 9.158], [4.516, 2.015, 8.539], [0.547, 5.945, 12.14], [9.978, 0.842, 7.484], [9.97, 1.032, 5.868], [5.452, 10.163, 7.584], [8.366, 7.775, 5.445], [2.292, 2.453, 9.679], [2.732, 6.909, 7.141], [0.979, 9.009, 11.618], [0.962, 0.732, 5.26], [0.476, 0.326, 13.702], [3.904, 0.104, 10.354], [1.441, 9.643, 13.113], [9.45, 2.54, 5.508], [2.49, 1.681, 6.998], [5.518, 0.362, 12.714], [7.912, 9.303, 5.786], [7.088, 0.216, 13.287], [6.636, 9.042, 9.799], [9.066, 6.73, 6.5], [7.613, 8.729, 11.122], [4.341, 6.862, 6.796], [4.889, 5.607, 5.891], [4.118, 0.526, 11.972], [9.337, 5.275, 5.818], [9.705, 3.745, 9.048], [2.203, 0.274, 16.181], [0.046, 7.358, 6.83], [2.387, 5.005, 10.41], [9.094, 4.77, 10.113], [7.828, 9.237, 7.42], [9.713, 9.376, 22.253], [10.098, 4.223, 18.069], [1.222, 5.794, 15.231], [0.326, 0.626, 21.974], [7.044, 7.625, 23.344], [5.893, 2.376, 23.783], [4.453, 2.374, 22.264], [3.085, 9.367, 23.726], [10.235, 9.58, 20.123], [0.641, 5.876, 23.789], [2.041, 2.56, 19.177], [5.893, 5.879, 23.783], [7.176, 5.368, 18.66], [2.129, 5.32, 19.033], [7.045, 4.126, 23.349], [3.084, 5.87, 23.737], [9.678, 9.634, 16.296], [0.326, 4.124, 21.977], [9.71, 2.376, 22.256], [3.066, 4.025, 17.812], [3.048, 0.624, 21.778], [5.573, 4.124, 21.968], [3.084, 2.366, 23.742], [10.308, 7.713, 18.088], [9.712, 5.876, 22.252], [2.336, 9.703, 19.132], [0.641, 2.373, 23.793], [10.037, 2.395, 15.337], [4.724, 2.315, 20.159], [7.149, 2.276, 19.392], [10.214, 2.29, 20.259], [5.866, 0.746, 19.415], [0.089, 4.322, 15.966], [5.314, 7.844, 18.03], [9.21, 9.462, 18.385], [5.574, 7.622, 21.958], [4.456, 5.872, 22.263], [3.051, 7.612, 21.778], [8.332, 2.38, 23.721], [6.167, 7.586, 19.803], [0.034, 0.694, 18.106], [5.088, 3.858, 17.964], [1.793, 7.621, 23.363], [1.791, 4.121, 23.369], [8.301, 4.126, 21.764], [3.685, 5.481, 16.562], [6.074, 3.886, 19.7], [8.301, 0.63, 21.764], [7.042, 0.626, 23.347], [10.158, 5.846, 20.129], [1.118, 0.779, 19.812], [8.332, 9.376, 23.714], [0.339, 0.745, 16.11], [2.18, 7.829, 17.093], [3.227, 9.524, 17.234], [3.048, 4.114, 21.785], [0.642, 9.374, 23.79], [4.458, 9.372, 22.255], [9.297, 5.894, 16.417], [1.793, 0.622, 23.365], [6.946, 9.718, 14.572], [0.329, 7.626, 21.969], [9.031, 6.07, 18.4], [5.893, 9.376, 23.777], [8.333, 5.88, 23.716], [8.025, 7.837, 19.087], [8.303, 7.624, 21.762], [7.355, 10.215, 18.108], [5.116, 5.877, 20.204], [5.571, 0.626, 21.962], [0.64, 3.994, 19.743], [6.214, 9.282, 16.588], [9.942, 2.348, 13.184], [7.19, 7.62, 16.249], [5.7, 5.897, 14.619], [3.126, 5.611, 12.798], [0.16, 7.65, 15.823], [2.938, 10.326, 12.776], [4.898, 0.194, 17.708], [1.775, 3.349, 16.509], [6.938, 3.76, 11.488], [4.096, 2.138, 11.501], [1.572, 7.533, 19.371], [7.742, 1.65, 13.543], [3.171, 6.778, 14.949], [4.233, 7.265, 10.917], [5.572, 3.533, 13.448], [8.3, 5.875, 12.27], [7.226, 7.361, 14.088], [4.448, 8.735, 15.726], [5.77, 5.904, 16.906]]}, "structure_after_r2SCAN": {"cell_angstrom": [10.5, 10.5, 29.0], "elements": "O O O O O Si Si O Si Si Si O Si Si O O O Si O Si Si O O Si Si Si O O O O O Si O O O O O O O O Si O O O Si O O O O O O O O Si O O O Si Si O Si Si Si O Si O Si O O O O O Hf O O O Hf O Hf O O O O O O O Hf O O O Hf Hf O O O O Hf O O O O O O Hf Hf O Hf O Hf O O Hf O O Hf Hf O O Hf O Hf O Hf O Hf O Hf O O Hf O Hf O O Hf O O O O O O O Hf Hf Dy O O O Dy O O O O O Dy O Dy Ba Ba O Dy O Dy", "tags": "1010110000001111001011010011000100110011101000010101110010110100101101102112222212121122122122212121111111122221112221122112111222121212212112111111111111111111111", "positions_angstrom": [[9.154, 8.089, 10.5], [6.463, 9.793, 5.207], [6.662, 7.865, 11.948], [7.145, 3.904, 5.588], [8.089, 10.016, 11.885], [9.351, 0.873, 8.974], [5.062, 9.721, 6.045], [4.737, 3.018, 6.131], [2.286, 0.317, 6.124], [1.471, 7.931, 7.393], [6.609, 5.971, 8.48], [3.157, 4.156, 7.861], [2.005, 4.821, 12.023], [7.76, 4.961, 11.004], [1.102, 8.114, 9.02], [9.851, 4.346, 13.792], [5.326, 6.929, 8.105], [5.747, 4.28, 6.322], [1.491, 3.345, 12.343], [3.699, 2.698, 7.32], [0.142, 8.782, 10.218], [5.82, 9.196, 19.979], [3.79, 0.089, 5.488], [9.91, 5.758, 13.0], [8.681, 3.822, 6.156], [6.807, 9.943, 8.474], [10.188, 10.264, 9.755], [1.935, 8.284, 13.96], [4.597, 8.189, 5.935], [6.177, 4.528, 7.873], [0.676, 4.201, 8.5], [3.727, 1.686, 9.918], [8.748, 3.639, 7.775], [8.982, 10.395, 5.268], [9.689, 7.123, 13.814], [6.767, 5.951, 10.065], [1.889, 9.407, 6.836], [8.011, 6.479, 7.759], [9.732, 2.258, 9.736], [7.713, 0.734, 8.937], [2.138, 3.974, 9.146], [4.516, 2.015, 8.539], [0.698, 5.834, 12.013], [9.978, 0.842, 7.484], [9.97, 1.032, 5.868], [5.452, 10.163, 7.584], [8.366, 7.775, 5.445], [2.294, 2.41, 9.649], [2.732, 6.909, 7.141], [1.097, 8.948, 11.514], [0.962, 0.732, 5.26], [0.709, 0.218, 13.567], [4.001, 0.082, 10.27], [1.644, 9.518, 12.995], [9.45, 2.54, 5.508], [2.49, 1.681, 6.998], [5.696, 0.332, 12.605], [7.912, 9.303, 5.786], [7.275, 0.184, 13.164], [6.667, 9.0, 9.758], [9.066, 6.73, 6.5], [7.694, 8.686, 11.038], [4.341, 6.862, 6.796], [4.889, 5.607, 5.891], [4.28, 0.467, 11.893], [9.337, 5.275, 5.818], [9.714, 3.728, 9.043], [2.59, 0.122, 15.897], [0.046, 7.358, 6.83], [2.501, 4.958, 10.363], [9.096, 4.746, 10.088], [7.828, 9.237, 7.42], [10.16, 9.177, 21.982], [10.523, 4.048, 17.845], [1.553, 5.616, 14.997], [0.772, 0.427, 21.703], [7.491, 7.426, 23.074], [6.34, 2.177, 23.513], [4.9, 2.175, 21.993], [3.532, 9.168, 23.455], [10.672, 9.367, 19.871], [1.087, 5.677, 23.519], [2.471, 2.355, 18.923], [6.34, 5.68, 23.513], [7.585, 5.21, 18.451], [2.556, 5.124, 18.765], [7.492, 3.927, 23.079], [3.53, 5.672, 23.467], [10.063, 9.481, 16.076], [0.773, 3.925, 21.706], [10.157, 2.177, 21.985], [3.485, 3.792, 17.587], [3.494, 0.425, 21.508], [6.02, 3.925, 21.697], [3.531, 2.167, 23.472], [10.71, 7.538, 17.858], [10.158, 5.677, 21.982], [2.73, 9.489, 18.875], [1.088, 2.174, 23.522], [10.338, 2.246, 15.181], [5.15, 2.135, 19.884], [7.58, 2.098, 19.146], [10.659, 2.098, 19.99], [6.297, 0.562, 19.196], [0.462, 4.147, 15.777], [5.685, 7.656, 17.818], [9.62, 9.289, 18.148], [6.021, 7.423, 21.687], [4.903, 5.673, 21.992], [3.497, 7.413, 21.507], [8.779, 2.181, 23.451], [6.585, 7.382, 19.571], [0.454, 0.502, 17.882], [5.525, 3.681, 17.704], [2.24, 7.422, 23.092], [2.238, 3.922, 23.098], [8.748, 3.927, 21.494], [4.074, 5.257, 16.334], [6.508, 3.694, 19.461], [8.747, 0.431, 21.494], [7.488, 0.428, 23.076], [10.62, 5.677, 19.875], [1.546, 0.58, 19.582], [8.779, 9.178, 23.443], [0.716, 0.596, 15.895], [2.563, 7.649, 16.8], [3.578, 9.363, 16.979], [3.495, 3.915, 21.514], [1.089, 9.175, 23.52], [4.904, 9.173, 21.985], [9.658, 5.716, 16.218], [2.24, 0.423, 23.094], [7.214, 9.658, 14.42], [0.776, 7.428, 21.698], [9.44, 5.9, 18.188], [6.34, 9.177, 23.506], [8.78, 5.681, 23.446], [8.429, 7.67, 18.829], [8.75, 7.425, 21.491], [7.757, 10.063, 17.898], [5.512, 5.678, 19.932], [6.018, 0.427, 21.691], [1.085, 3.808, 19.509], [6.578, 9.14, 16.431], [10.122, 2.231, 13.074], [7.574, 7.492, 16.072], [5.959, 5.819, 14.437], [3.326, 5.511, 12.696], [0.49, 7.469, 15.622], [3.149, 10.166, 12.662], [5.261, 0.014, 17.501], [2.182, 3.155, 16.248], [6.91, 3.742, 11.457], [4.149, 2.086, 11.476], [1.95, 7.338, 19.175], [7.923, 1.615, 13.413], [3.512, 6.657, 14.848], [4.291, 7.254, 10.99], [5.609, 3.458, 13.507], [8.415, 5.807, 12.226], [7.47, 7.284, 13.943], [4.826, 8.565, 15.51], [6.146, 5.746, 16.722]]}, "notes_on_the_results": {"known_limit": "Where our DFT code holds a lanthanide's 4f shell in the core, it uses pslibrary's PAW files with an added f projector. That projector was set by agreement with VASP, so a repeat in VASP isn't wholly independent. "}, "run_times": ["melt and quench of 2 cells with the learned potential PET-MAD, 64 runs (163 atoms): 2,041 to 4,757 s each on 4 vCPUs (AMD EPYC, Intel Xeon).", "r²SCAN relaxation in our DFT code, 128 runs (163 atoms): 119 to 1,450 s each on 16 vCPUs (AMD EPYC, Intel Xeon).", "HSE06 single point in our DFT code, 4 runs (163 atoms): 458 to 1,595 s each on 16 vCPUs (AMD EPYC, Intel Xeon)."]}